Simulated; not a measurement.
{"formula": "MnTeS", "space_group": "P2/m", "property": "electric field gradients and quadrupole couplings", "method": {"name": "r²SCAN+rVV10", "program": "dft", "known_error": "In our tests on 74 crystals, none a known magnet or with a U, 83 quadrupole couplings lay typically 10% from the measured ones, but small ones can be far off, and in four salts with nearly degenerate d orbitals Fe's Mössbauer splittings were mostly 1.6 to 3 times too large."}, "notes": ["The gradients are for atoms at rest. Vzz is the tensor's principal value of largest size. A coupling is the size of eQVzz/h, for the isotope's tabulated quadrupole moment Q (Stone, IAEA, INDC(NDS)-0833, 2021). A site's number counts its element's sites in the structure's order.", "Spin–orbit coupling is left out, which can move the gradients at and beside Te. In our tests it moved some heavy elements' by next to nothing, and Bi's in Bi₂Se₃ by over half.", "The gradients are those of the magnetic state, whose order, uneven filling of the orbitals or slight distortion can give a site a gradient or an asymmetry that the structure's symmetry forbids. Where it makes a site's atoms differ, the largest is given. An NQR line leaves out the hyperfine field of that order, which would split it.", "The remaining notes are on the crystal's structure and ground state.", "Without a U, r²SCAN+rVV10 can turn an insulating sulfide or selenide with moments into a metal, as r²SCAN did GaV₄S₈ in our tests, though most such metals had no gap in HSE06 either.", "r²SCAN+rVV10 can give a metal moments that are too large, or that the real one lacks, and can choose the wrong order.", "r²SCAN's large moments on Mn made several metals' volumes over 5% too large in our tests."], "caution": "Some of these results are doubtful; see the notes after them.", "values": {"sites": {"Mn1": {"Vzz_1e21_V_per_m2": 2.84, "asymmetry": 0.27, "Vzz_axis": "at 88° to its shortest bond (to S)", "isotope": "55Mn", "quadrupole_coupling_size_MHz": 22.7, "highest_NQR_line_MHz": 6.7}, "Mn2": {"Vzz_1e21_V_per_m2": 2.69, "asymmetry": 0.68, "Vzz_axis": "along b", "isotope": "55Mn", "quadrupole_coupling_size_MHz": 21.4, "highest_NQR_line_MHz": 5.98}, "Te": {"Vzz_1e21_V_per_m2": -18.8, "asymmetry": 0.87}, "S": {"Vzz_1e21_V_per_m2": -2.49, "asymmetry": 0.57, "isotope": "33S", "quadrupole_coupling_size_MHz": 4.18, "highest_NQR_line_MHz": 2.2}}}, "structure": {"cell": {"a": 6.058, "b": 3.436, "c": 6.359, "beta": 92.54}, "sites": [["Mn", "1a", 0, 0, 0], ["Mn", "1f", 0, 0.5, 0.5], ["Te", "2m", 0.2994, 0, 0.6789], ["S", "2n", 0.1898, 0.5, 0.1835]], "relaxed_in": "r²SCAN+rVV10", "starting_structure": "a calculated one from the Alexandria database"}, "ground_state": {"method": "r²SCAN+rVV10", "program": "dft", "energy_above_hull_meV_per_atom": 139, "magnetic_order": "ferromagnetic"}, "notes_on_the_results": {"notes": ["By Löwdin's projections, Mn1's d orbitals hold 5.42 electrons, and dxy + dx²−y² − (dxz + dyz)/2 − dz² is −0.14, with z along the axis of Vzz; Mn2's d orbitals hold 5.52 electrons, and dxy + dx²−y² − (dxz + dyz)/2 − dz² is −0.06, with z along the axis of Vzz. These counts move charge from anions to cations, so they compare only between sites with like neighbours, and to about 0.03 electron. A positive imbalance makes Vzz more positive, but uneven p orbitals, which aren't counted, often outweigh it.", "At Te and S, a coarser mesh of k-points may change the gradient by up to a quarter, or by 0.04 × 10²¹ V/m² where it is small.", "Where the asymmetry is near 1, Vzz's sign and axis say little.", "The remaining notes are on the crystal's structure and ground state.", "The crystal's relaxation began in space group C2/m with 6 atoms in the primitive cell, and didn't keep that symmetry.", "Another structure of this formula, one built by analogy with a form of ReTeS, in space group F-43m, lies 24 meV per atom below the crystal."]}, "run_times": {"this_property": ["r²SCAN+rVV10 single point with electric field gradients, 2 runs (12 atoms, spin-polarised): 52 s (7×7×7 k-mesh) and 3.1 min (810 k-points) on 16 vCPUs.", "r²SCAN+rVV10 single point (12 atoms, 320 k-points, spin-polarised): 60 s on 16 vCPUs (AMD EPYC).", "Together these used 79 vCPU-minutes."]}}